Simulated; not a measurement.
{"formula": "MoN", "space_group": "P6_3/mmc", "property": "dilute substitutional solute", "of": {"solute": "V", "on_the_site_of": "Mo"}, "method": {"name": "r²SCAN supercell, relaxed in a fixed cell and corrected for its strain", "program": "dft", "known_error": "In pure non-magnetic metals, plain r²SCAN missed 22 measured heats of solution by 0.13 eV on average and up to 0.5, 32 changes of volume by 0.6 Å³ and up to 3.8, with transition metals' the worst, and 18 bindings with a vacancy by 0.07 eV and up to 0.2, and all three heats at saturation were 0.3 to 0.7 eV too high; no compound was checked."}, "notes": ["One atom of V took the place of one of Mo in a supercell of 96 atoms that repeats every 9.9 Å, and the atoms were relaxed in the fixed cell. Each of two unlike sites was calculated.", "No site between the atoms was calculated. Each relaxation kept its starting symmetry, so a lower form with less would have been missed. Zero-point motion and the entropy of vibrations are left out.", "An element's sites are numbered in the order in which the structure lists them."], "caution": "The crystal's structure or ground state is in some doubt; see the notes after the results.", "structure": {"cell": {"a": 2.846, "c": 11.392}, "sites": [["Mo", "2a", 0, 0, 0], ["Mo", "2b", 0, 0, 0.25], ["N", "4f", "1/3", "2/3", 0.1302]], "relaxed_in": "r²SCAN", "starting_structure": "a calculated one from the Materials Project"}, "values": {"replaces": "Mo", "site": ["Mo", "2b", 0, 0, 0.25], "heat_of_solution_from_its_element_eV": -1.97, "chemical_potential_of_the_replaced_atom_for_that_heat_from_its_element_eV": 0.0, "heat_of_solution_at_saturation_eV": -0.35, "change_of_volume_Å3_per_solute_atom": -3.2}, "ground_state": {"method": "r²SCAN", "program": "dft", "energy_above_hull_meV_per_atom": 47, "magnetic_order": "none"}, "notes_on_the_results": {"notes": ["Its heat of solution on Mo2 is −1.97 eV, counted from bcc V (space group Im-3m), so dissolving it gives off heat. That is for the growth of the host that favours the solute most, with a chemical potential, counted from the element at 0 K, of 0.00 eV for Mo, in equilibrium with solid Mo₅N₆ (structure by analogy). It would be −1.49 eV on Mo1. At saturation the heat on Mo2 is −0.35 eV, with chemical potentials, counted from the elements at 0 K, of −1.62 eV for V and 0.00 eV for Mo, in equilibrium with solid VN from the Materials Project. With little or no cost even then, it may dissolve far beyond the dilute limit, or form a compound that isn't listed. The other elements' sites weren't calculated, and may be cheaper. The host lies 47 meV per atom above its competing phases, which set the chemical potentials. Its own atoms' are on average that much higher, and one element's may be several times that, which would shift the heats.", "Relaxing moves the nearest atoms: 6 N by 0.04 Å inwards on average. By the cell's stress and the host's bulk modulus, each atom of V would shrink the crystal by 3.2 Å³, or 32% of a mean atom's volume. The V has next to no moment.", "The remaining notes are on the crystal's structure and ground state.", "Another structure of this formula, a measured one (COD 1532798) in space group P6_3mc, lies 14 meV per atom below the crystal."]}, "run_times": {"this_property": ["Choice of a supercell: 2 s on 16 vCPUs (Intel Xeon).", "r²SCAN single point, 3 runs (8 atoms, 2,160 k-points): 9 to 11 s each on 4 vCPUs (AMD EPYC), summing to 30 s.", "r²SCAN single point, 4 runs (96 atoms): from 63 s (3×3×3 k-mesh, spin-polarised) to 16 min (180 k-points, spin-polarised) on 16 vCPUs, summing to 21 min.", "r²SCAN relaxation in a fixed cell, 5 runs (96 atoms, 3×3×3 k-mesh): from 33 s (4 steps) to 80 s (spin-polarised, 4 steps) on 16 vCPUs (AMD EPYC), summing to 4.5 min.", "Together these used 6.8 vCPU-hours.", "Its runs, timed or not, include those on the perfect crystal, but not any shared ones behind its elements' energies and its competing phases."]}}